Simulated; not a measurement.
{"formula": "ScZr2TiN4", "space_group": "P2/m", "property": "electric field gradients and quadrupole couplings", "method": {"name": "r²SCAN", "program": "dft", "known_error": "In our tests on 74 crystals, 83 quadrupole couplings of various elements lay typically 10% from the measured ones, and within 25% four times in five, though small ones can be far off."}, "notes": ["The gradients are for atoms at rest. Vzz is the tensor's principal value of largest size. A coupling is the size of eQVzz/h, for the isotope's tabulated quadrupole moment Q (Stone, IAEA, INDC(NDS)-0833, 2021). A site's number counts its element's sites in the structure's order."], "structure": {"cell": {"a": 5.472, "b": 3.173, "c": 5.494, "beta": 109.5}, "sites": [["Sc", "1a", 0, 0, 0], ["Zr", "1e", 0.5, 0.5, 0], ["Zr", "1g", 0.5, 0, 0.5], ["Ti", "1f", 0, 0.5, 0.5], ["N", "2m", 0.2394, 0, 0.7424], ["N", "2n", 0.2438, 0.5, 0.2526]], "relaxed_in": "r²SCAN", "starting_structure": "a calculated one from the Alexandria database"}, "values": {"sites": {"Sc": {"Vzz_1e21_V_per_m2": 0.44, "asymmetry": 0.33, "Vzz_axis": "at 58° to its shortest bond (to N)", "isotope": "45Sc", "quadrupole_coupling_size_MHz": 2.31, "highest_NQR_line_MHz": 0.49}, "Zr1": {"Vzz_1e21_V_per_m2": -0.71, "asymmetry": 0.37, "isotope": "91Zr", "quadrupole_coupling_size_MHz": 3.01, "highest_NQR_line_MHz": 0.881}, "Zr2": {"Vzz_1e21_V_per_m2": -0.78, "asymmetry": 0.52, "isotope": "91Zr", "quadrupole_coupling_size_MHz": 3.32, "highest_NQR_line_MHz": 0.95}, "Ti": {"Vzz_1e21_V_per_m2": -0.48, "asymmetry": 0.53, "isotope": "49Ti", "quadrupole_coupling_size_MHz": 2.88, "highest_NQR_line_MHz": 0.6}, "N1": {"Vzz_1e21_V_per_m2": -0.72, "asymmetry": 0.03, "isotope": "14N", "quadrupole_coupling_size_MHz": 0.358, "highest_NQR_line_MHz": 0.271}, "N2": {"Vzz_1e21_V_per_m2": 0.72, "asymmetry": 0.01, "isotope": "14N", "quadrupole_coupling_size_MHz": 0.356, "highest_NQR_line_MHz": 0.268}}}, "ground_state": {"method": "r²SCAN", "program": "dft", "energy_above_hull_meV_per_atom": 49, "magnetic_order": "none"}, "notes_on_the_results": {"notes": ["At Zr1, Zr2, Ti, N1 and N2, a coarser mesh of k-points may change the gradient by up to a quarter, or by 0.04 × 10²¹ V/m² where it is small."]}, "run_times": {"this_property": ["r²SCAN single point with electric field gradients, 2 runs (8 atoms): 13 s (1,920 k-points) and 27 s (4,290 k-points) on 16 vCPUs (AMD EPYC)."]}}